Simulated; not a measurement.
{"formula": "CaAg2InF8", "space_group": "P2/m", "property": "band gap", "method": {"name": "HSE06, without phonons or spin–orbit coupling", "program": "dft", "known_error": "We have no test on such magnets, and in our tests on 44 magnetic insulators of 3d metals HSE06 missed the measured gap by 0.7 eV on average."}, "notes": ["The least direct gap is taken within one spin.", "HSE06 with spin–orbit coupling isn't set up here for magnets.", "Spin–orbit coupling, which is left out, may change this gap.", "Coordinates of k are in the reciprocal axes of the conventional cell.", "The remaining notes are on the crystal's structure and ground state.", "Without a U, r²SCAN can turn an insulating oxide or halide with moments into a metal.", "r²SCAN can give a metal moments that are too large, or that the real one lacks, and can choose the wrong order."], "caution": "The crystal's structure or ground state is in some doubt; see the notes after the results.", "structure": {"cell": {"a": 5.508, "b": 3.916, "c": 7.415, "beta": 92.96}, "sites": [["Ag", "2m", 0.4986, 0, 0.7496], ["Ca", "1b", 0, 0.5, 0], ["In", "1f", 0, 0.5, 0.5], ["F", "2m", 0.2227, 0, 0.5126], ["F", "2m", 0.2465, 0, 0.0111], ["F", "2n", 0.2255, 0.5, 0.7415], ["F", "2n", 0.2329, 0.5, 0.28]], "relaxed_in": "r²SCAN", "starting_structure": "a calculated one from the Alexandria database"}, "values": {"band_gap_eV": 0.34, "gap_type": "indirect", "valence_top_at": "zone-boundary point k = (0, 0.5, 0.5)", "conduction_bottom_at": "zone-boundary point k = (0.5, 0, −0.5)", "least_direct_gap_eV": 0.44, "least_direct_gap_at": "zone-boundary point k = (0.5, 0, −0.5)", "band_gap_with_spin_orbit_eV": null, "sizes_of_the_largest_moments_within_atomic_spheres_μB": {"Ag": 0.34}}, "ground_state": {"method": "r²SCAN", "program": "dft", "energy_above_hull_meV_per_atom": 42, "band_gap_eV": 0.0, "magnetic_order": "ferromagnetic", "kind_of_order_is_decided_in_this_method": false}, "notes_on_the_results": {"notes": ["Both edges belong to the minority spin.", "The remaining notes are on the crystal's structure and ground state.", "The crystal's relaxation began in space group P-1 with 12 atoms in the primitive cell, and ended within 0.03 Å of the higher symmetry of space group P2/m.", "The magnetic order is undecided, since the lowest states are too close to rank with confidence.", "The ground state's Fermi level lies about 0.2 eV below a gap of about 2.3 eV, with 1 hole between them for every 12 atoms."]}, "run_times": {"this_property": ["HSE06 single point with band energies, 2 runs (12 atoms, 96 k-points, spin-polarised): 70 s (bands at 7 k-points) and 71 s (bands at 8 k-points) on 16 vCPUs (AMD EPYC).", "PBEsol+U single point, 2 runs (12 atoms, 18 k-points, spin-polarised): 7 to 10 s each on 4 vCPUs (AMD EPYC).", "PBEsol+U search for the lowest filling of the orbitals (12 atoms, 18 k-points, spin-polarised, light settings): 8 s on 4 vCPUs (AMD EPYC).", "HSE06 single point with band energies (12 atoms, 96 k-points, bands at 8 k-points, spin-polarised): 7.1 min on 16 vCPUs (AMD EPYC).", "Together these used 2.5 vCPU-hours."]}}